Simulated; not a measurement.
{"title": "H₂O breaking the Si–N back bond of (*N)₃Si(OH), on β-Si₃N₄(10-10) with 4.5 NH₂ and 4.5 NH per nm²", "sort": "cleavage of a back bond", "process": "chemical etching, by neutral molecules or atoms in a vacuum, with no ions, light or solvent", "equation": "(*N)₃Si(OH) + H₂O(g) → (*N)₂Si(OH)₂ + *NH", "notation": "A star marks an atom that is bound to the rest of the solid, a dot a dangling bond, and (g) one molecule or atom in the gas.", "surface": "β-Si₃N₄(10-10) with 4.5 NH₂ and 4.5 NH per nm². On the reacting Si atom, OH took the place of NH₂.", "molecules": ["H₂O, water"], "series": [{"series": "A molecule breaks one of a surface atom's bonds (the etchant: H₂O; the surface: β-Si₃N₄(10-10) with 4.5 NH₂ and 4.5 NH per nm²; the site: 1; the bond: to *N (a back bond); the atom's end groups: (OH); the atom's bonds to the solid: 3)", "what_changes": "the proton's relay", "here": "none"}, {"series": "A molecule breaks one of a surface atom's bonds (the etchant: H₂O; the proton's relay: none; the surface: β-Si₃N₄(10-10) with 4.5 NH₂ and 4.5 NH per nm²; the site: 1; the bond: to *N (a back bond); the atom's bonds to the solid: 3)", "what_changes": "the atom's end groups", "here": "(OH)"}, {"series": "A molecule breaks one of a surface atom's bonds (the etchant: H₂O; the proton's relay: none; the atom's end groups: (OH); the atom's bonds to the solid: 3; the kind of bond: one to the solid)", "what_changes": "the surface and its site, and where an atom has unlike bonds the one that breaks", "here": "β-Si₃N₄(10-10) with 4.5 NH₂ and 4.5 NH per nm²; site 1; (*N)₃Si(OH); bond to *N (a back bond)"}, {"series": "A molecule breaks one of a surface atom's bonds (the etchant: H₂O; the proton's relay: none; the surface: β-Si₃N₄(10-10) with 4.5 NH₂ and 4.5 NH per nm²; the site: 1; the atom's end groups at first: (OH); the kind of bond: one to the solid; the earlier steps' gas: H₂O)", "what_changes": "the number of earlier steps on that atom", "here": "0, (*N)₃Si(OH), bond to *N (a back bond)"}], "method": {"slab": "The slab was cut from the bulk crystal, with six planes of Si. Its lowest layers are held at the bulk's places, and their cut bonds are capped with H. Its top was annealed with the learned potential PET-MAD-S 1.6, and r²SCAN+rVV10 then chose among several forms. For this record DFT relaxed all but the 48 held atoms of the slab's 119 (Si₃₆N₅₃H₂₉O), in a periodic cell of 11.56 by 11.56 Å at 98° (1.32 nm²) that is 22.5 Å high. The cell's sides and the held atoms' places were set beforehand, with our DFT code, another plane-wave PAW code.", "dft": "Plane-wave PAW DFT in VASP 6.6.1, with a cutoff of 500 eV, the Γ point alone, Gaussian smearing of 0.01 eV and a dipole correction. Each gas is one molecule in a box, at the same cutoff. The PAW datasets are VASP's H_GW, N_GW_new, O_GW_new and Si, whose projectors are applied in real space on slabs. Structures were converged on r²SCAN+rVV10's own forces, to 0.03 eV/Å unless a doubt says otherwise, by our optimiser, in which a learned potential only chooses the next point. Each energy is then a single point from a fresh start, with its total moment held at a whole number. Where a closed shell on a slab had orbitals that polarise easily, or a narrow gap, a start with opposed moments was tried too, and a triplet if that won, if the gap was narrow or, in r²SCAN+rVV10, if one atom had filled and empty levels close together. A molecule with a small gap was tried at other total moments. Other methods began from r²SCAN+rVV10's moments, and on a slab kept an open shell's total. The lowest state is given, and that search can miss a lower one. The values in HSE06-D3(BJ), rev-vdW-DF2 and RPBE are such single points on r²SCAN+rVV10's structures, and not those methods' own minima or saddles. RPBE has no dispersion term, so can put a state that dispersion binds, as it does a large adsorbed molecule, far too high. Short launches in RPBE start each run, seed its spins, and print the charges of r²SCAN+rVV10's orbitals, which they then hold still. Their energies and forces, of which VASP can warn, aren't used. HSE06's exact exchange is on VASP's coarser grid (PRECFOCK = Fast), which by an estimate puts about 1% of such cases off by 0.02 to 0.05 eV, or over 10% of a small value.", "search": "Paths were searched with the potential PET-MAD (PET-MAD-S 1.6, learned from r²SCAN without spin), with D3(BJ) added. From 3 choices of reacting atoms it relaxed 209 poses with the bonds half made, tried to climb from 30 of them to saddles, and drove the bonds from 42 other starts, and found 53 paths, repeats included. One of the lowest paths was then tried in DFT. Each saddle has a negative curvature in DFT, and was followed down on both sides. A lower path, or another reaction altogether, may exist. Any barrier between the gas and the path's start wasn't searched for in DFT. Beside those counts, a second search from 34 new starts, with another learned potential, offered DFT no further path. The lowest product was also sought by a second search, from new starts.", "clusters": "A value “on a cluster” is the slab's in HSE06-D3(BJ), plus the named method's less HSE06-D3(BJ)'s on H13N3O2Si3, which is cut from each structure around the reacting atoms, with H on its 10 cut bonds. A gas is its own cluster. Those runs are PySCF's, all-electron and scalar-relativistic (X2C), with density fitting and no counterpoise correction. The functionals are in x2c-TZVPPall with added diffuse functions, and the VV10 and rVV10 terms are evaluated on densities that were converged without them. CCSD(T) is on restricted Hartree–Fock orbitals in x2c-TZVPPall, with a frozen core, and without the empty natural orbitals that MP2 and HSE06 hardly fill. MP2 adds those orbitals and the step to x2c-QZVPPall with diffuse functions, without extrapolating. Whatever the cluster leaves out, such as most of a molecule's binding by dispersion, stays the hybrid's. In six steps of deposition, ωB97M-V's values on a cluster lay a mean 0.07 eV (6%) from its values on the whole slab in our DFT code, mostly binding more, and 0.19 eV (25%) for one adsorption.", "zero_point_terms": "They are harmonic, from the vibrations of 11 atoms at and around the reacting bonds, with all the others held. DFT's are from central differences of 0.03 Å, which soften the turning of an X–H, so that a free H₂'s or HF's reads up to about 200i cm⁻¹. "}, "known_errors": ["Where 17 saddles from the same search were set against experiments, mostly for small molecules on silicon and metals, r²SCAN+rVV10's energy from the gas was off by 0.38 eV on average (70% of their mean size), and too low in 16. Against seven measured activation energies of eliminations from silanes, halodisilanes and germanes in the gas, r²SCAN+rVV10 with zero-point terms was off by 0.18 eV on average (8%), and missed our mark on the changes between like reactions (0.28 eV off, or about 100% of their mean size). On those molecules ωB97M-V (7%) and CCSD(T) (5%) met our marks. The highest step of one atom's removal didn't predict the measured activation energies of eight whole etches of Si and SiO₂, and missed our mark. Three of those, all by halogens or their atoms, had a stage for which no path to a stable product was found, and the other five were off by 0.8 eV on average (about 80%). These checks, and any counts of repeated searches, are from calculations in our DFT code, another code. The quickest 26 of 28 steps that were searched afresh in both codes had the same sort of outcome, though in one a search found only a part of the path. Their r²SCAN+rVV10 barriers and other energies differed by a mean 0.018 eV (under 2%), and by at most 0.05 eV but for two reaction energies (0.13 and 0.28 eV), whose searches probably found different products. The other 2 weren't compared.", "In a random 44 steps with a whole barrier, a harder search from another seed moved that by a mean 0.04 eV (3%), and lowered no highest saddle by over 0.05 eV, but in two it found only a barrier 0.3 or 0.5 eV (5 or 48%) higher. Of eight with a partial or stray path, it lowered one by 1.05 eV (75% of those barriers' mean). Of 11 with no barrier, it gave a saddle in one. ", "Energies are electronic ones, extrapolated to no smearing, with no zero-point, thermal or entropy terms and no spin–orbit coupling. They hold for this slab and coverage, and the slab's size wasn't varied for this case."], "reacting_bonds": {"mechanism_searched": "The reacting Si atom gains OH, and the N atom from which it parts gains H.", "site_and_mechanism": "directly", "bonds_to_form": ["Si79–O120", "N67–H121"], "bonds_to_break": ["O120–H121", "Si79–N67"]}, "outcome": "The path reached no stable product. The atoms had to be dragged into the product's bonding, and fell out of it when they were let go. Any saddle among the states only leads to an intermediate on the way. But a separate search did find a product that holds, to which no path is given.", "values": [{"quantity": "barrier", "definition": "The path reached no stable product, so the barrier is unknown.", "eV": null}, {"quantity": "adsorption energy", "definition": "The energy of the adsorbed complex less that of the reactants apart. It's negative where the gas binds, before it reacts. Only places near the reacting sites were searched.", "eV": {"r²SCAN+rVV10": -0.62, "CCSD(T) on a cluster": -0.59, "HSE06-D3(BJ)": -0.6, "rev-vdW-DF2": -0.59, "RPBE": -0.2, "ωB97M-V on a cluster": -0.6}, "agreement": "The slab's 3 methods with dispersion agree on the sign, and span 0.03 eV, or 5% of r²SCAN+rVV10's value. RPBE, without dispersion, has the same sign as r²SCAN+rVV10.", "zero_point_term_to_add_eV": {"r²SCAN+rVV10": 0.08}}, {"quantity": "reaction energy to the lowest product found", "definition": "The same equation's energy, to the lowest product found, which another step's search on this surface had reached, and DFT relaxed again here. No path to that product was calculated. Its route or site: directly. In it N65 is bonded to H121, Si58 and Si59; Si79 is bonded to O118, O120, N67 and N69; O120 is bonded to H122 and Si79; H121 is bonded to N65.", "eV": {"r²SCAN+rVV10": -0.42, "HSE06-D3(BJ)": -0.27, "rev-vdW-DF2": -0.38, "RPBE": 0.09}, "agreement": "The slab's 3 methods with dispersion agree on the sign, and span 0.15 eV, or 36% of r²SCAN+rVV10's value. RPBE, without dispersion, has the opposite sign to r²SCAN+rVV10."}], "notes": ["No rate is given, since the barrier or the vibrations that were calculated don't support one."], "states": {"about": "All of these are r²SCAN+rVV10's, unless a key names another method. An atom's number is its place in the cell, and a bonded neighbour is any atom within about 1.3 times the sum of the covalent radii, which at a saddle can be a mere contact. Energies count from the surface before the step, with any arriving gas far away. An imaginary wavenumber is from DFT's curvature along a direction that the optimiser's model gave, so its size is roughly a lower limit. Stiff vibrations are the harmonic ones above 1300 cm⁻¹, of the atoms around the reacting bonds alone. A slab's gap and edges are those of the whole thin slab at its k-points, surface states and underside included, so they aren't the material's own. Where a molecule has no bound empty level, its LUMO is a state of its box. The dipole is the whole cell's, and is positive where its positive end is on top. Bader's charges are from VASP's smooth valence density, in basins that critic2 found, and in tests lay up to 0.23 e from those of our DFT code (about 6% of Si's, and 10% of H's). ", "in_order": [{"state": "the surface before the step", "is": "a minimum", "lengths_Å": {"Si79–N67": 1.72}, "stiff_vibrations_per_cm": [3352], "bonded_neighbours_Å": {"N67": "Si79 1.72, Si49 1.73, Si80 1.73", "Si79": "O118 1.64, N67 1.72, N69 1.73, N65 1.73"}, "bader_charges_e": {"N67": -2.33, "Si79": 3.13}, "gap_eV": {"r²SCAN+rVV10": 4.22, "HSE06-D3(BJ)": 4.79}, "band_edges_from_the_vacuum_eV": {"r²SCAN+rVV10": {"highest_filled": -4.98, "lowest_empty": -0.76}, "HSE06-D3(BJ)": {"highest_filled": -5.65, "lowest_empty": -0.87}}, "dipole_e_Å": 0.53}, {"state": "the arriving gas", "is": "a molecule of H₂O", "lengths_Å": {"O120–H121": 0.96}, "stiff_vibrations_per_cm": [1629, 3778, 3882], "bonded_neighbours_Å": {"O120": "H121 0.96, H122 0.96", "H121": "O120 0.96"}, "bader_charges_e": {"O120": -1.25, "H121": 0.62}, "homo_lumo_gap_eV": {"r²SCAN+rVV10": 7.19, "HSE06-D3(BJ)": 7.95}}, {"state": "the adsorbed complex", "is": "a minimum off the path, the lowest that was found with the gas whole, which may lie at another site", "energy_eV": -0.62, "lengths_Å": {"O120–H121": 0.99, "H121–N75": 1.85, "O120–H102": 2.04}, "stiff_vibrations_per_cm": [1656, 3218, 3234, 3810], "bonded_neighbours_Å": {"N75": "H99 1.03, Si57 1.74, Si51 1.74", "H102": "N78 1.02", "O120": "H122 0.96, H121 0.99", "H121": "O120 0.99"}, "bader_charges_e": {"N75": -1.99, "H102": 0.5, "O120": -1.31, "H121": 0.65, "sum over the atoms from the gas": -0.03}, "gap_eV": {"r²SCAN+rVV10": 4.31, "HSE06-D3(BJ)": 4.89}, "dipole_e_Å": 0.47}, {"state": "the path's start", "is": "a minimum", "energy_eV": -0.47, "lengths_Å": {"Si79–O120": 3.45, "N67–H121": 3.04, "O120–H121": 0.98, "Si79–N67": 1.71}}, {"state": "the saddle", "is": "a saddle", "energy_eV": 1.52, "lengths_Å": {"Si79–O120": 2.1, "N67–H121": 1.08, "O120–H121": 1.57, "Si79–N67": 1.85}, "angles_deg": {"H121–O120–Si79": 66, "N67–Si79–O120": 75, "O120–H121–N67": 130, "Si79–N67–H121": 84}, "imaginary_wavenumber_per_cm": 226, "stiff_vibrations_per_cm": [1393, 2506, 3347, 3814], "bonded_neighbours_Å": {"N67": "H121 1.08, Si80 1.78, Si49 1.83, Si79 1.85", "Si79": "O118 1.67, O120 2.10, N69 1.74, N65 1.82, N67 1.85", "O120": "H122 0.96, Si79 2.10", "H121": "N67 1.08"}, "bader_charges_e": {"N67": -2.14, "Si79": 3.12, "O120": -1.38, "H121": 0.54, "sum over the atoms from the gas": -0.23}, "gap_eV": {"r²SCAN+rVV10": 3.85, "HSE06-D3(BJ)": 4.45}, "dipole_e_Å": 0.68}, {"state": "intermediate 1", "is": "a minimum", "energy_eV": 1.45, "lengths_Å": {"Si79–O120": 1.83, "N67–H121": 1.03, "O120–H121": 1.95, "Si79–N67": 1.89}}, {"state": "the path's end", "is": "no minimum, but the point to which the atoms were dragged", "energy_eV": 1.65, "lengths_Å": {"Si79–O120": 1.76, "N67–H121": 1.02, "O120–H121": 1.97, "Si79–N67": 2.41}, "other_bonds_since_the_reactants": "Si79–N104 formed"}]}, "structures": {"about": "Positions in Å of the reacting groups and the atoms that hold them, with the vacuum along +z. The minima and saddles are r²SCAN+rVV10's. The slab is periodic in its plane, so two bonded atoms may be printed a cell apart.", "the path's start": "Si49 3.86 9.91 11.30; N65 0.26 8.03 12.15; N67 2.94 8.87 12.35; N69 0.76 10.77 12.32; Si79 1.33 9.22 12.78; Si80 3.52 7.33 12.87; O118 1.27 9.17 14.45; O120 3.01 11.31 14.95; H121 2.47 10.49 14.87; H122 3.58 11.16 15.71", "the saddle": "Si49 3.89 9.94 11.28; N65 0.37 8.14 12.06; N67 3.04 8.91 12.54; N69 0.72 10.79 12.33; Si79 1.32 9.33 13.05; Si80 3.56 7.25 12.92; O118 0.87 8.70 14.53; O120 2.55 10.59 14.20; H121 3.33 9.48 13.41; H122 2.49 10.29 15.11"}, "run_times": ["relaxations with the learned potential PET-MAD and D3(BJ) (119 atoms): 103 s on 8 vCPUs (AMD EPYC).", "search for the lowest product with the learned potential PET-MAD and D3(BJ) (122 atoms): 597 s on 16 vCPUs (Intel Xeon).", "search for the step's paths with the learned potential PET-MAD and D3(BJ) (122 atoms): 10,716 s on 16 vCPUs (AMD EPYC).", "starts for a second search with the learned potential PET-MAD and D3(BJ) (122 atoms): 478 s on 8 vCPUs (AMD EPYC).", "searches for saddles and their ends with a learned potential, and not DFT (122 atoms): 109 s on one shared H100.", "first guesses at the step's saddles with the learned potential PET-MAD and D3(BJ) (122 atoms): 292 s on 16 vCPUs (Intel Xeon).", "relaxations with a learned potential, and not DFT (122 atoms): 69 s on one shared H100.", "checks of the proposed structures with the learned potential PET-MAD and D3(BJ) (122 atoms): 22 s on 8 vCPUs (Intel Xeon).", "single points of a molecule or a capped cluster in HSE06-D3(BJ), ωB97M-V, r²SCAN+rVV10, in a triple-zeta basis, in PySCF, 4 runs (3 to 21 atoms): 12 to 240 s each on 8 vCPUs (AMD EPYC).", "CCSD(T) of a molecule or a capped cluster in a triple-zeta basis, with MP2 in a quadruple-zeta one, in PySCF, 3 runs (18 to 21 atoms): 222 to 907 s each on 16 vCPUs (AMD EPYC, Intel Xeon).", "CCSD(T) of a molecule or a capped cluster in a triple-zeta basis, with MP2 in a quadruple-zeta one, in PySCF (3 atoms): 6 s on 8 vCPUs (AMD EPYC)."]}